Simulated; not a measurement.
{"formula": "Ba4As2O", "space_group": "I4mm", "property": "piezoelectric response", "method": {"name": "r²SCAN+rVV10, from the Berry phases and stresses of strained cells, the Born charges and the vibrations at Γ, at 0 K, with the response to a field in r²SCAN", "program": "dft", "known_error": "In our tests of r²SCAN on three crystals like wurtzite, d₃₃ was 2 to 20% from the measured one, and a soft crystal's coefficients, or those whose electrons' and atoms' parts largely cancel, can be much further off."}, "notes": ["The coefficients are the independent ones of one domain, in Voigt's notation, with x along a and y in the plane of a and b. e is for a held strain, and d for a free crystal. Both change sign in the inverted crystal."], "caution": "The crystal's structure or ground state is in some doubt; see the notes after the results.", "structure": {"cell": {"a": 5.103, "c": 17.462}, "sites": [["Ba", "2a", 0, 0, 0], ["Ba", "2a", 0, 0, 0.354], ["Ba", "4b", 0, 0.5, 0.1724], ["As", "2a", 0, 0, 0.5366], ["As", "2a", 0, 0, 0.8075], ["O", "2a", 0, 0, 0.1531]], "relaxed_in": "r²SCAN+rVV10", "starting_structure": "a guess, made by putting other elements into another crystal's structure, and relaxing or resizing it with learned potentials"}, "values": {"largest_longitudinal_e_C_per_m2": 0.79, "largest_longitudinal_d_pC_per_N": 17.9, "largest_shear_d_pC_per_N": 32.1, "size_of_hydrostatic_d_pC_per_N": 2.4, "largest_longitudinal_g_mV_m_per_N": 91.4, "largest_thickness_coupling_k2_percent": 4.9, "largest_shear_thickness_coupling_k2_percent": 4.4, "largest_clamped_film_e31f_C_per_m2": 0.6, "largest_harvesting_figure_GPa": 1.9, "e_C_per_m2": {"e15": 0.55, "e31": -0.28, "e33": 0.79}, "d_pC_per_N": {"d15": 32.1, "d31": -7.7, "d33": 17.9}, "elastic_constants_GPa": {"C11": 75.5, "C12": 24.6, "C13": 27.6, "C33": 68.2, "C44": 17.1, "C66": 23.5}}, "ground_state": {"method": "r²SCAN+rVV10", "program": "dft", "energy_above_hull_meV_per_atom": 0, "magnetic_order": "none"}, "notes_on_the_results": {"notes": ["The longitudinal e is largest in size along c, at +0.79 C/m². Of that, −0.15 comes from the electrons with the atoms held, and +0.94 from the atoms' shifts, to which the vibration at 120 cm⁻¹ (53% As and 45% Ba, by kinetic energy) gives +0.52.", "A plate's most nearly longitudinal thickness vibration has a coupling k² of up to 4.9%, with the plate's normal along c. Along it, the static permittivity with the cell held is 20.0, and the stiffness against stretching is 68 GPa. A shear thickness vibration's k² is up to 4.4%, with the normal along any direction normal to c. Its motion is along (x, y, z) = (0.00, 0.00, 1.00) if the normal lies along x, with an e of 0.55 C/m² in size and a stiffness at zero field of 17.1 GPa. The static permittivity along that normal is 43.1.", "In a film that its substrate holds in the plane, the transverse coefficient e₃₁,f, which is the charge on its faces for a stretch in the plane, is up to 0.60 C/m² in size, with the film's normal along c. With that normal, e₃₁,f is −0.60 C/m² for any stretch in the plane. Of the −0.60, +0.13 comes from the electrons with the atoms held, and −0.73 from the atoms' shifts. The harvesting figure e₃₁,f²/ε is up to 1.9 GPa, with the normal along c, where the film's relative permittivity is 21.0.", "In size, the largest longitudinal d is 17.9 pC/N, along c. The largest voltage coefficient g of a plate with electrodes on its faces, which is d over the free crystal's permittivity, both along its normal, is 91.4 mV m/N, along c. The largest shear coefficient of any cut is 32.1 pC/N in size, with the field along any direction normal to c, and the shear in a plane that contains the field. The hydrostatic coefficient, which is the polarisation that an equal pressure on all sides gives, is 2.4 pC/N in size. For a field along the polar axis, in whichever sense gives the larger result, the least of the three principal strain coefficients is −7.7 pC/N.", "The remaining notes are on the crystal's structure and ground state.", "At its size, the gap in r²SCAN+rVV10 is typically 20 to 40% too narrow, by our tests, and can be under half the real one."]}, "run_times": {"this_property": ["r²SCAN+rVV10 finite-difference Γ-point phonons with their ground state, 2 runs (7 atoms): 44 s (100 k-points) and 92 s (392 k-points) on 16 vCPUs (AMD EPYC).", "r²SCAN DFPT permittivity and Born charges with their ground state (7 atoms, 100 k-points, further k-points of its own for the field's response): 31 s on 16 vCPUs (AMD EPYC).", "r²SCAN+rVV10 single point with Berry-phase polarisation (7 atoms, 9×9×9 k-mesh): 28 s on 4 vCPUs (AMD EPYC).", "r²SCAN+rVV10 single point with Berry-phase polarisation, 4 runs (7 atoms, 9×9×9 k-mesh): 15 to 21 s each on 16 vCPUs (AMD EPYC), summing to 68 s.", "Together these used 65 vCPU-minutes."]}}